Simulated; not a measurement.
{"formula": "Pt5AgSi", "space_group": "P4/mmm", "property": "phonon-limited electrical resistivity", "method": {"name": "Harmonic phonons and their coupling to the electrons by linear response in r²SCAN, without spin–orbit coupling, and then the Boltzmann equation, whose result our own script scales to the converged plasma energy", "program": "dft", "known_error": "In our tests it gave 0.35 to 1.6 times the measured resistivities of 37 compounds, and typically 0.85 times."}, "notes": ["The mesh of phonons stands for a supercell 12 Å wide. The electrons' smearing of 0.4 eV, with which the phonons were calculated, can hide a weak charge-density wave. For the sums over the Fermi surface, the phonons and their coupling were interpolated onto a much denser mesh.", "The resistivity that is given without an axis is the inverse of the conductivity's mean over directions, the mean free path is a mean too, and the plasma energy a root mean square.", "Spin–orbit coupling is left out, which may matter with Pt.", "In our tests on 20 superconductors, λ in r²SCAN was typically 1.5 times the value inferred from experiment."], "values": {"resistivity_300K_microohm_cm": 13, "resistivity_by_axis_300K_microohm_cm": {"a": 13, "c": 15}, "resistivity_rise_300K_percent_per_K": 0.35, "resistivity_77K_microohm_cm": 2.7, "resistivity_of_8nm_wire_along_best_of_three_axes_300K_microohm_cm": 25, "current_weighted_mean_free_path_300K_nm": 7.9, "drude_lifetime_300K_fs": 10, "electronic_thermal_conductivity_by_wiedemann_franz_300K_W_per_m_K": 55, "plasma_energy_eV": 6.1, "plasma_energy_by_axis_eV": {"a": 6.1, "c": 5.9}, "root_mean_square_fermi_speed_1e6_m_per_s": 0.56, "states_of_both_spins_at_fermi_level_per_eV_per_atom": 0.7, "electron_phonon_coupling_lambda": 0.43, "transport_electron_phonon_coupling": 0.42, "phonon_energy_below_which_half_of_the_transport_coupling_lies_meV": 11, "phonon_energy_below_which_half_of_the_resistivity_at_77K_lies_meV": 10}, "structure": {"cell": {"a": 3.925, "c": 7.103}, "sites": [["Pt", "1a", 0, 0, 0], ["Pt", "4i", 0, 0.5, 0.2958], ["Ag", "1c", 0.5, 0.5, 0], ["Si", "1b", 0, 0, 0.5]], "relaxed_in": "r²SCAN", "starting_structure": "a calculated one from the Materials Project"}, "ground_state": {"method": "r²SCAN", "program": "dft", "energy_above_hull_meV_per_atom": 52, "magnetic_order": "none"}, "notes_on_the_results": {"notes": ["In μΩ cm, the resistivity is 1207 times the transport coupling, λ_tr, over the square of the plasma energy in eV, times 0.98 for how fully 300 K excites the phonons, and times 0.98 for the rest: the current favours the states that scatter least, and the bands change within kT of the Fermi level. The rise with temperature and the value at 77 K are by Ziman's formula, which at 77 K lay 10 to 80% above the full Boltzmann equation in our tests.", "The wire is a square one along a, the best of three directions at right angles, whose walls scatter every electron diffusely. Wires in other directions may differ: in our two tests on cubic metals, they gave up to 7% more in NiAl, and about twice as much in ReO₃.", "The mean free path isn't scaled to the converged plasma energy, and its convergence with the mesh for the Fermi surface wasn't checked. With an eighth of the points on the mesh for the Fermi surface, the resistivity comes out 1% higher, and the wire's differs by 1%. The full mesh's density of states is within 3% of the converged one. The phonons' own mesh wasn't refined. At q = (0.5, 0, 0), q = (0.5, 0, 0.5), q = (0.5, 0.5, 0) and q = (0.5, 0.5, 0.5) in the reciprocal axes of the cell that is given, where a distortion would double the primitive cell, the phonons are merely interpolated, so an instability there could be missed."]}, "run_times": {"this_property": ["r²SCAN single point, 2 runs (7 atoms): 7 s (96 k-points) and 17 s (810 k-points) on 4 vCPUs (AMD EPYC).", "r²SCAN relaxation (7 atoms, 384 k-points, 4 steps): 14 s on 4 vCPUs (AMD EPYC).", "r²SCAN DFPT electron–phonon coupling with its ground state, Boltzmann resistivity and Eliashberg equations (7 atoms, 486 k-points, 18-point q-mesh, 9,216-point fine k- and q-mesh): 7.1 min on 60 vCPUs (Intel Xeon).", "Together these used 7.1 vCPU-hours."]}}